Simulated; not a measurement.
{"formula": "HfO2", "space_group": "P2_1/c", "property": "relaxed structure and ground state", "method": {"name": "BLYP", "program": "dft", "in_general": "The crystal is relaxed with density functional theory in a plane-wave PAW code, using BLYP, a GGA functional, with spin. DFT starts from a learned potential's guess (PET-MAD or PET-OMat) where that lies near the starting structure, and from the starting structure too where the guess goes far. A few collinear magnetic orders are tried wherever a moment survives, and the relaxation keeps the starting symmetry unless such an order lowers it. All this is at 0 K, for perfectly ordered crystals, without zero-point energy, spin–orbit coupling, a Hubbard U or long-range dispersion forces."}, "values": {"volume_Å3_per_atom": 12.16, "density_g_per_cm3": 9.58, "formation_energy_eV_per_atom": -3.612, "band_gap_eV": 4.08, "least_direct_gap_eV": 4.14, "magnetic_order": "none"}, "structure": {"cell": {"a": 5.214, "b": 5.237, "c": 5.42, "beta": 99.59}, "sites": [["Hf", "4e", 0.2258, 0.0422, 0.2911], ["O", "4e", 0.0489, 0.7437, 0.5271], ["O", "4e", 0.4358, 0.1783, 0.6455]], "relaxed_in": "BLYP", "starting_structure": "a measured one from the Crystallography Open Database", "before_relaxation": {"space_group": "P2_1/c", "cell": {"a": 5.118, "b": 5.186, "c": 5.284, "beta": 99.35}, "sites": [["Hf", "4e", 0.2245, 0.0397, 0.292], ["O", "4e", 0.0513, 0.7419, 0.5199], ["O", "4e", 0.4258, 0.1684, 0.6533]]}}, "measured": ["Measured at an unlisted temperature: a = 5.118 Å, b = 5.186 Å, c = 5.284 Å and β = 99.35° (Journal of Solid State Chemistry 179, 512, 2006; COD 1528988). The relaxed volume is 5.5% larger. In the measured cell, the relaxed fractional coordinates put every atom within 0.09 Å of its measured place."], "notes_on_the_results": {"notes": ["Relaxed HfO₂: space group P2_1/c, 12 atoms in the primitive cell, 12.16 Å³ per atom, 9.58 g/cm³", "Neighbours: Hf has 7 O at 2.06 to 2.31 Å. O1 has 4 Hf (1 at 2.17, 1 at 2.18 and 2 at 2.31 Å). O2 has 3 Hf (1 at 2.06, 1 at 2.09 and 1 at 2.17 Å). The shortest Hf–Hf distance is 3.37 Å.", "Formation energy: −3.612 eV per atom, from hcp Hf (space group P6_3/mmc) and O₂ molecules.", "Magnetism: no moments survive from a start with parallel spins.", "Band gap (BLYP): 4.08 eV, indirect, from Γ to the zone-boundary point k = (0.5, 0, 0). The least direct gap is 4.14 eV, at a point near k = (0.44, 0, 0.11). Here k is in the reciprocal axes of the conventional cell."]}, "run_times": {"this_calculation": ["BLYP single point, 2 runs (12 atoms): 17 s (72 k-points, spin-polarised) and 19 s (280 k-points) on 4 vCPUs (Intel Xeon).", "BLYP relaxation (12 atoms, 72 k-points, 8 steps): 56 s on 4 vCPUs (Intel Xeon).", "BLYP single point with band energies, 3 runs (12 atoms, 72 k-points): from 10 s (bands at 32 k-points) to 23 s (bands at 134 k-points) on 4 vCPUs (Intel Xeon), summing to 45 s.", "Together these used 9.1 vCPU-minutes."]}}